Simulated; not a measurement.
{"conductor": "Ru (hcp)", "boundary": "(20-21)[1-210] symmetric tilt boundary", "disorientation_deg": 31, "guest": "F", "series": ["The resistance that guests add to the (20-21)[1-210] symmetric tilt boundary of Ru (hcp)", "The resistance that F adds to conductors' grain boundaries"], "method": "Landauer transmission at zero bias between two semi-infinite perfect crystals, from plane-wave PAW DFT in our DFT code, in r²SCAN, PBEsol and LAK (the meta-GGA of Lebeda, Aschebrock and Kümmel), all on one structure. The junction's potential comes from a slab of 86 atoms, with about 15 Å or more of each crystal, k-points that span 38 Å or more, a Gaussian smearing of 0.1 eV and no search for lower electronic states. Each crystal's potential comes from a bulk run of its own. The plane waves fade out smoothly around 570 eV in r²SCAN, 510 eV in PBEsol and 570 eV in LAK. The conductance per area, G, is averaged over the electrons' energies at 300 K, with the atoms at rest, and is summed over 987 inequivalent k-points in r²SCAN, which the program refined. With G₁ and G₂ the perfect crystals' ballistic conductances, the specific resistance is 1/G − (1/G₁ + 1/G₂)/2, a formula that takes the arriving electrons' directions to be randomised. 1 fΩ m² is 10⁻¹⁵ Ω m². Those sizes and methods are of the cell with 4.18 guests per nm². The clean boundary has the same cutoffs, in its own repeat.", "structure_found_by": "The clean boundary is flat, ordered and at 0 K. 1,447 trials on interatomic potentials, ranked by the learned potential PET-MAD, proposed its forms. r²SCAN relaxed the best in a periodic bicrystal, whose boundaries are about 13 Å apart, and this is the lowest that ended soundly, or the simplest that ties with it. It was then set between two perfect crystals at r²SCAN's lattice, which were held at the offset of that bicrystal's grains, and r²SCAN relaxed the 19 Å between them again, in a slab with about 7 Å or more of each. At 1.39 guests per nm², a learned potential proposed the guest's sites, r²SCAN relaxed 7 of them, and the lowest sound one was taken. Each denser cell starts from that site in a smaller repeat, with no new search, so it needn't be the lowest form at its coverage, and whether it would form wasn't calculated. Every cell was relaxed as a bicrystal with guests at one of its two boundaries, whose grains could part and slide, and then between perfect crystals as the clean one was. The guests are an ordered array, and not a random one. The dilute guest had no moment over 0.1 μB, so no cell has spin.", "tests": "On 15 ordered grain boundaries in 11 conductors, 25 Å of each crystal in the slab changed the resistance by at most 0.5%. Relaxing a region about 10 Å thicker around each of those boundaries changed its resistance by at most 2%. As a second code, SIESTA with TBtrans repeated 200 of our smaller ordered boundaries in PBEsol, on the same structures and by the same formula. Of those, 95 had a guest, and 183 were drawn at random. It gave no result on 2 more. Our DFT code's whole resistance differed from SIESTA's by a median 1.3%, and by at most 20%. In seven null tests, in which the guest was the host's own atom in a shaken supercell, the resistance came within 1.5% of the clean boundary's, and our margin for a real change is twice that. Without the refined run, what the guests add in the main method moved by a median 0.2% of the clean boundary's resistance, and by at most 3%, in 51 cells of 19 cases. A null test at copper's coherent twin was then 3.6% off, so without that run the margin is 7% at a boundary that reflects under a tenth.", "lab_check": "We found no usable measurement of what a known amount of an impurity adds to a boundary's resistance. On elemental metals' clean boundaries this method missed its lab check, as in earlier studies, since real polycrystals resisted up to several times as much.", "the_dilute_site": {"about": "In r²SCAN, PBEsol and RPBE, on r²SCAN's structures, scaled to each method's lattice, at a fixed length and at 0 K. A negative energy favours the boundary over the guest's lowest site in the bulk. In 20 tests, twice the area moved such an energy by about 0.04 eV on average (3 to 6% of the mean size), and by 0.2 eV at most. The lab check above isn't of these energies.", "sort": "in place of Ru", "distance_from_the_boundary's_plane_A": 0.86, "segregation_energy_eV": {"r²SCAN": -1.66, "PBEsol": -1.67, "RPBE": -1.53}}, "by_coverage": [{"guests_per_nm2": 1.39, "guests'_spacing_along_their_rows_and_between_those_A": [8.1, 8.9], "doubts": ["Some of these results are doubtful; see the notes after them."], "results": {"r²SCAN": {"specific_resistance_fOhm_m2": 0.539, "conductance_per_fOhm_m2": 0.83, "perfect_crystal's_ballistic_conductance_per_fOhm_m2": 1.5, "percent_of_channels_reflected": 44.7, "program's_estimate_of_the_k_sum's_error_in_the_conductance_percent": 0.8}, "PBEsol": {"specific_resistance_fOhm_m2": 0.545, "conductance_per_fOhm_m2": 0.8233, "perfect_crystal's_ballistic_conductance_per_fOhm_m2": 1.49, "percent_of_channels_reflected": 44.9, "program's_estimate_of_the_k_sum's_error_in_the_conductance_percent": 0.8}, "LAK": {"specific_resistance_fOhm_m2": 0.539, "conductance_per_fOhm_m2": 0.8311, "perfect_crystal's_ballistic_conductance_per_fOhm_m2": 1.51, "percent_of_channels_reflected": 44.8, "program's_estimate_of_the_k_sum's_error_in_the_conductance_percent": 0.8}}, "clean_boundary's_specific_resistance_fOhm_m2": {"r²SCAN": 0.466, "PBEsol": 0.472, "LAK": 0.466}, "added_resistance_fOhm_m2": {"r²SCAN": 0.073, "PBEsol": 0.073, "LAK": 0.073}, "added_as_percent_of_the_clean": {"r²SCAN": 16, "PBEsol": 15, "LAK": 16}, "agreement": "All 3 methods with a value have it raise the resistance, by 15% to 16%.", "in_r²SCAN": {"guest's_neighbours_within_1.25_times_its_shortest_bonds_A": {"Ru": [2.11, 2.16, 2.16]}, "widening_over_the_clean_boundary_A": -0.02, "grains'_slide_from_the_start_A": 0.01, "largest_change_in_a_distance_under_3.5_A_from_the_start_A": 0.01, "guest's_Bader_charge_e": -0.7}, "notes_on_the_results": {"doubts": ["In r²SCAN and PBEsol and LAK this cell or the clean one lacks the second, refined self-consistent run, so their difference is less sure.", "In the transmission's longer slab r²SCAN leaves a force of 0.17 eV/Å on a relaxed atom."]}}, {"guests_per_nm2": 4.18, "guests'_spacing_along_their_rows_and_between_those_A": [2.7, 8.8], "doubts": ["Some of these results are doubtful; see the notes after them."], "results": {"r²SCAN": {"specific_resistance_fOhm_m2": 0.73, "conductance_per_fOhm_m2": 0.7161, "perfect_crystal's_ballistic_conductance_per_fOhm_m2": 1.5, "percent_of_channels_reflected": 52.3, "program's_estimate_of_the_k_sum's_error_in_the_conductance_percent": 0.8}, "PBEsol": {"specific_resistance_fOhm_m2": 0.732, "conductance_per_fOhm_m2": 0.7133, "perfect_crystal's_ballistic_conductance_per_fOhm_m2": 1.49, "percent_of_channels_reflected": 52.2, "program's_estimate_of_the_k_sum's_error_in_the_conductance_percent": 0.8}, "LAK": {"specific_resistance_fOhm_m2": 0.74, "conductance_per_fOhm_m2": 0.712, "perfect_crystal's_ballistic_conductance_per_fOhm_m2": 1.5, "percent_of_channels_reflected": 52.7, "program's_estimate_of_the_k_sum's_error_in_the_conductance_percent": 0.8}}, "clean_boundary's_specific_resistance_fOhm_m2": {"r²SCAN": 0.466, "PBEsol": 0.472, "LAK": 0.466}, "added_resistance_fOhm_m2": {"r²SCAN": 0.264, "PBEsol": 0.26, "LAK": 0.273}, "added_as_percent_of_the_clean": {"r²SCAN": 57, "PBEsol": 55, "LAK": 59}, "agreement": "All 3 methods with a value have it raise the resistance, by 55% to 59%.", "in_r²SCAN": {"guest's_neighbours_within_1.25_times_its_shortest_bonds_A": {"Ru": [2.22, 2.24, 2.35, 2.54, 2.55], "F": [2.7, 2.7]}, "widening_over_the_clean_boundary_A": -0.13, "grains'_slide_from_the_start_A": 0.13, "largest_change_in_a_distance_under_3.5_A_from_the_start_A": 1.51, "guest's_Bader_charge_e": -0.72}, "notes_on_the_results": {"doubts": ["From its start at the searched site the grains slid by 0.1 Å, and neighbours' distances changed by up to 1.5 Å. So the boundary has changed its form, and the added resistance includes that.", "In r²SCAN and PBEsol and LAK this cell or the clean one lacks the second, refined self-consistent run, so their difference is less sure.", "In the transmission's longer slab r²SCAN leaves a force of 0.17 eV/Å on a relaxed atom."]}}], "the_boundary": {"about": "In r²SCAN, for the clean boundary in the periodic bicrystal. A bond joins atoms within 3.24 Å. An atom is disturbed if its neighbours lie, as a root mean square, over a tenth of the shortest bond from their places in either grain.", "lattice_constants_A": [2.704, 2.704, 4.262], "energy_J_m2": 1.03, "excess_volume_A3_per_A2": 0.12, "repeat's_area_A2": 23.9, "the_boundary's_plane_is": "a mirror", "disturbed_atoms_per_nm2": 25.1, "net_bonds_missing_per_nm2": 12.5, "shortest_distances_A": {"bicrystal": {"Ru–Ru": 2.35}, "bulk": {"Ru–Ru": 2.64}}}, "structure_at_4.18_guests_per_nm2": {"guest's_place_among_the_atoms_between_counted_from_0": 15, "repeat_in_the_plane_A": [[2.7041, 0.0, 0.0], [-1.352, 8.8405, 0.0]], "lower_crystal": {"fills_the_heights_below_A": 2.895, "vectors_A": [[-2.7041, 0.0, 0.0], [-1.3521, -8.8405, 0.0], [0.0, -4.1101, 1.1291]], "atoms_A": [["Ru", 1.32, 1.219, 6.753], ["Ru", 2.672, -0.63, 8.07]]}, "atoms_between_A": [["Ru", -0.031, 4.706, 3.378], ["Ru", 1.321, 6.966, 3.554], ["Ru", -0.031, 0.599, 4.493], ["Ru", 1.321, 2.857, 4.672], ["Ru", 1.321, 5.332, 5.628], ["Ru", -0.031, 7.588, 5.815], ["Ru", 1.321, 1.203, 6.741], ["Ru", -0.031, 3.492, 6.967], ["Ru", -0.031, 5.97, 7.887], ["Ru", 1.321, 8.185, 8.078], ["Ru", -0.031, 1.819, 9.0], ["Ru", 1.321, 4.098, 9.1], ["Ru", 1.321, 6.619, 10.259], ["Ru", -0.031, 8.827, 10.318], ["Ru", 1.322, 2.473, 11.16], ["F", 1.325, 4.7, 11.374], ["Ru", -0.031, 7.306, 12.496], ["Ru", -0.031, 0.721, 12.496], ["Ru", -0.031, 4.855, 13.526], ["Ru", 1.321, 2.593, 13.775], ["Ru", 1.321, 0.093, 14.667], ["Ru", 1.321, 6.699, 14.794], ["Ru", 1.321, 4.268, 15.728], ["Ru", -0.031, 1.984, 15.96], ["Ru", 1.321, 8.341, 16.921], ["Ru", -0.031, 6.086, 17.085], ["Ru", -0.031, 3.608, 18.032], ["Ru", 1.321, 1.347, 18.231], ["Ru", -0.031, 7.723, 19.162], ["Ru", 1.321, 5.459, 19.343], ["Ru", 1.321, 2.993, 20.283], ["Ru", -0.031, 0.729, 20.483], ["Ru", 1.321, 7.098, 21.419], ["Ru", -0.031, 4.838, 21.597]], "upper_crystal": {"fills_the_heights_above_A": 22.076, "vectors_A": [[2.7041, 0.0, 0.0], [1.3521, 8.8405, 0.0], [0.0, 4.1101, 1.1291]], "atoms_A": [["Ru", 2.674, -0.498, 16.902], ["Ru", 1.322, 1.35, 18.219]]}}, "run_times": ["r²SCAN relaxation between two leads, in our DFT code (58 atoms): 13 s on one H200.", "r²SCAN relaxation of a bicrystal and its third vector, in our DFT code, 2 runs (132 atoms): 164 to 212 s each on 32 vCPUs (AMD EPYC, Intel Xeon).", "r²SCAN relaxation between two leads, in our DFT code, 2 runs (58 to 174 atoms): 364 to 1,266 s each on 32 vCPUs (Intel Xeon).", "r²SCAN transmission in our DFT code, in which at least one calculation stopped for want of memory (258 atoms): 570 s on 32 vCPUs (AMD EPYC).", "r²SCAN transmission in our DFT code (258 atoms): 364 s on one H100.", "PBEsol transmission in our DFT code, 3 runs (86 to 258 atoms): 1,034 to 9,393 s each on 32 vCPUs (AMD EPYC, AMD EPYC 9755, Intel Xeon).", "LAK transmission in our DFT code, in which at least one calculation stopped for want of memory (258 atoms): 457 s on 32 vCPUs (AMD EPYC).", "LAK transmission in our DFT code (258 atoms): 362 s on one H100.", "r²SCAN transmission in our DFT code, 2 runs (86 atoms): 1,100 to 1,406 s each on 32 vCPUs (AMD EPYC, Intel Xeon).", "LAK transmission in our DFT code, 2 runs (86 atoms): 1,222 to 2,266 s each on 32 vCPUs (AMD EPYC, AMD EPYC 9755).", "r²SCAN relaxation of a bicrystal and its third vector, in our DFT code, 2 runs (44 atoms): 70 to 210 s each on 16 vCPUs (Intel Xeon)."]}